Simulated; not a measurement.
{"formula": "C3H7NO2S", "space_group": "P2_12_12_1", "property": "band gap", "method": {"name": "HSE06, without phonons or spin–orbit coupling, but for the values that name the coupling", "program": "dft", "known_error": "In our tests on crystals of molecules or rare-gas atoms, HSE06's gap was 2 to 4.6 eV narrower than our G₀W₀'s and 3.8 narrower than one measured band gap, though 0.3 above one edge of absorption."}, "notes": ["HSE06's band edges were sought on its k-mesh, at points where the ground state's bands lie at or near their edges, and where its own levels pointed to a narrower gap. So a place that symmetry doesn't fix is usually taken from those bands, and is only rough.", "Coordinates of k are in the reciprocal axes of the conventional cell."], "values": {"band_gap_eV": 6.16, "gap_type": "indirect", "valence_top_at": "near k = (0.41, 0.23, 0.04)", "conduction_bottom_at": "near k = (0.24, 0.02, 0)", "least_direct_gap_eV": 6.2, "least_direct_gap_at": "near k = (0.24, 0.02, 0)", "band_gap_with_spin_orbit_eV": 6.16}, "measured": ["Measured: optical gap 4.62 eV (powder, UV transmission in KBr pellet).", "Measured: optical gap 4.68 eV (powder, UV transmission in KBr pellet)."], "structure": {"cell": {"a": 5.388, "b": 8.068, "c": 11.86}, "sites": [["C", "4a", 0.109, 0.1153, 0.1808], ["C", "4a", 0.1733, 0.5957, 0.3227], ["C", "4a", 0.2489, 0.4376, 0.3837], ["H", "4a", 0.0146, 0.2642, 0.8697], ["H", "4a", 0.0505, 0.5626, 0.8965], ["H", "4a", 0.1002, 0.8306, 0.0143], ["H", "4a", 0.2043, 0.3305, 0.3318], ["H", "4a", 0.2436, 0.5882, 0.2365], ["H", "4a", 0.2333, 0.85, 0.3359], ["H", "4a", 0.2504, 0.7508, 0.4606], ["O", "4a", 0.2015, 0.2291, 0.121], ["O", "4a", 0.2278, 0.0169, 0.2415], ["N", "4a", 0.2095, 0.2578, 0.876], ["S", "4a", 0.1052, 0.4115, 0.522]], "relaxed_in": "r²SCAN+rVV10", "starting_structure": "a measured one from the Crystallography Open Database"}, "ground_state": {"method": "r²SCAN+rVV10", "program": "dft", "energy_above_hull_meV_per_atom": 119, "band_gap_eV": 5.08, "magnetic_order": "none"}, "notes_on_the_results": {"notes": ["At their nearest, the two edges' k-points lie 0.26 Å⁻¹ apart.", "Spin–orbit coupling doesn't change the gap in r²SCAN on this structure, and so is taken not to change HSE06's."]}, "run_times": {"this_property": ["HSE06 single point with band energies (56 atoms, 18 k-points, bands at 10 k-points): 65 s on 16 vCPUs (AMD EPYC).", "r²SCAN single point (56 atoms, 24 k-points): 29 s on 4 vCPUs (AMD EPYC).", "r²SCAN single point (56 atoms, 90 k-points): 18 s on 16 vCPUs (AMD EPYC).", "r²SCAN single point with band energies, 3 runs (56 atoms, 24 k-points): from 17 s (bands at 29 k-points) to 32 s (bands at 60 k-points) on 16 vCPUs (AMD EPYC), summing to 67 s.", "r²SCAN+SOC single point with band energies (56 atoms, 24 k-points, with a search for the band edges over many further k-points): 2.0 min on 16 vCPUs (AMD EPYC).", "Together these used 73 vCPU-minutes.", "Of these, the runs added for a study of the band edges with spin–orbit coupling (methods run: r²SCAN, r²SCAN+SOC) used 56 vCPU-minutes.", "A calculation may also rest on runs that weren't added for it."]}}